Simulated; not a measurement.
{"material": "amorphous Ge₆₈Ti₃₂ oxide", "nominal_atomic_percent": {"Ge": 22.67, "O": 66.67, "Ti": 10.67}, "how_its_cells_were_made": "The learned potential PET-MAD-S 1.6 cooled 6 melts of about 102 atoms (starting temperature 3300 to 4000 K) at 73 to 89 K/ps, with its pressure corrected to DFT's, to 45% of their starting temperature, and then to 300 K in a few ps. VASP, in r²SCAN+rVV10 without spin, then relaxed each glass's atoms and volume at 0 K. Springs kept the hot anions from pairing. So fast a quench leaves more disorder than a real glass has, and the composition may really crystallise or unmix.", "cell": "Number 6 of 6. One cell's values scatter about the glass's.", "atoms_in_the_cell": {"Ge": 23, "O": 68, "Ti": 11}, "structure": {"method": "A learned potential's quench, last relaxed in r²SCAN+rVV10 by our DFT code.", "cubic_cell_side_angstrom": 11.17, "positions_angstrom": {"Ge": [[6.98, 2.52, 1.1], [2.92, 7.71, 8.02], [4.63, 7.29, 5.62], [6.6, 9.24, 7.51], [10.73, 10.83, 8.65], [3.96, 1.11, 0.17], [3.88, 1.06, 3.27], [3.87, 4.44, 6.26], [8.86, 0.26, 0.02], [0.36, 9.54, 5.12], [10.21, 5.61, 5.02], [1.51, 3.36, 10.9], [8.42, 1.48, 3.96], [5.17, 8.18, 2.53], [9.07, 7.93, 6.31], [2.72, 9.71, 0.95], [2.05, 0.81, 5.88], [5.18, 2.56, 8.55], [0.06, 2.71, 4.68], [8.2, 7.36, 3.38], [1.42, 5.15, 8.36], [9.75, 7.23, 0.68], [0.55, 8.2, 10.17]], "O": [[3.33, 4.09, 4.65], [10.25, 0.34, 10.17], [1.01, 3.31, 3.35], [3.44, 8.44, 1.95], [10.95, 4.73, 8.2], [2.09, 8.33, 11.0], [2.88, 9.36, 8.44], [8.12, 8.32, 4.86], [5.58, 1.58, 0.58], [9.41, 11.01, 7.53], [9.07, 5.89, 3.73], [3.77, 0.09, 1.79], [5.12, 5.68, 6.14], [11.04, 3.06, 10.46], [3.34, 0.52, 7.0], [0.12, 6.58, 10.9], [5.63, 8.63, 6.14], [10.7, 8.5, 6.22], [1.46, 6.94, 8.69], [2.31, 4.23, 9.56], [5.57, 9.56, 3.52], [0.89, 7.45, 2.2], [9.37, 6.22, 6.43], [7.53, 2.39, 2.77], [3.54, 6.08, 0.13], [8.35, 7.46, 10.76], [1.58, 4.49, 1.06], [4.2, 7.33, 3.95], [0.64, 6.26, 4.67], [5.87, 9.1, 9.05], [2.44, 0.67, 4.18], [3.8, 2.64, 2.52], [10.54, 8.85, 0.25], [4.49, 3.01, 7.0], [3.03, 7.61, 6.29], [9.34, 2.38, 8.04], [4.2, 6.7, 8.6], [1.14, 2.3, 6.01], [1.18, 0.45, 8.7], [8.22, 1.89, 0.03], [7.96, 1.92, 5.61], [9.51, 11.13, 1.61], [5.78, 8.71, 0.9], [8.1, 8.35, 7.68], [10.51, 9.92, 3.79], [7.82, 11.01, 3.91], [6.7, 1.77, 8.32], [2.74, 5.84, 2.65], [3.36, 10.67, 10.7], [1.81, 8.91, 4.4], [5.22, 0.88, 4.37], [0.79, 10.81, 6.2], [5.21, 3.98, 9.54], [6.72, 4.2, 0.83], [2.36, 5.03, 6.93], [6.2, 6.53, 10.47], [2.42, 1.99, 0.23], [8.42, 4.6, 9.69], [9.26, 8.17, 2.19], [9.13, 5.63, 1.07], [11.15, 9.11, 8.81], [6.85, 10.76, 6.66], [7.74, 10.19, 10.72], [10.18, 1.52, 3.96], [1.2, 10.32, 1.57], [4.13, 1.4, 9.42], [6.59, 7.05, 2.78], [10.21, 3.93, 5.34]], "Ti": [[10.67, 9.81, 2.0], [8.13, 1.24, 7.27], [6.29, 10.61, 4.74], [1.88, 7.23, 3.71], [6.81, 8.61, 10.64], [7.71, 5.46, 11.08], [2.63, 3.98, 3.0], [1.96, 6.37, 0.99], [4.7, 5.68, 10.0], [2.89, 11.13, 8.7], [9.86, 3.63, 9.18]]}}, "density": {"method": "The volume that VASP's r²SCAN+rVV10 gave after the learned potential's quench.", "known_error": "It was 4% from the measured density (root mean square) in 45 oxide glasses and dense films.", "g_per_cm3": 3.91}, "thermal_conductivity": {"method": "Calculated by the harmonic theory of Allen and Feldman, in r²SCAN+rVV10 without spin, by our plane-wave PAW DFT code. That relaxed the cell's atoms again at its volume, to 0.003 eV/Å, and found its force constants by perturbation theory, at 500 eV and Γ. They were interpolated to 4×4×4 wavevectors, with the long-ranged forces of the Born charges. A mode's diffusivity sums its couplings to the others by the heat flux, and we gave that sum's delta function a Gaussian's standard deviation of 1.1 meV, which is four spacings of the lower half of the modes. The modes have Bose–Einstein statistics, and the structure is frozen at every temperature. Anharmonicity, the long free paths of sound waves, any electrons' heat and a film's interfaces are left out.", "known_error": "It usually reads low, and it failed its check on films. For about 55 bulk oxide glasses at room temperature, it gave a median 0.8 of the measured value, and 0.65 to 1.1 for eight in ten. About a quarter of those were measured as diffusivities, which we multiplied by our own heat capacities. For 19 oxide and nitride films the median was 0.8 too, but that range was 0.5 to 1.6, and it predicted the changes between one laboratory's films no better than assuming none. In–Zn and In–Ga–Zn oxides read 0.45 to 0.75, and no oxide of Hf or Zr could be checked. Other temperatures are nearly unchecked, and the cold values can be much lower still, as Si₃N₄'s was at 100 K.", "at_300_k_w_per_m_k": 0.77, "along_x_y_and_z_at_300_k_w_per_m_k": [0.788, 0.752, 0.769], "by_temperature_w_per_m_k": {"100 K": 0.432, "150 K": 0.571, "200 K": 0.661, "250 K": 0.724, "300 K": 0.77, "400 K": 0.831, "500 K": 0.867, "600 K": 0.89}}, "dielectric_response": {"method": "Perturbation theory in r²SCAN+rVV10 by our DFT code, on a shifted 2×2×2 mesh, with the ions' part from the harmonic modes at Γ. One soft mode can dominate that part in a cell.", "known_error": "These weren't themselves checked against measurements. In 356 oxide cells both constants were a median 2% above those of a method in VASP, whose static constant erred by about 25% against measured oxides. That one was 1.6 to 1.8 times too high for five of nine films with much La or Zr, and only 0.4 to 0.6 of the four highest measured constants, those of Nb₂O₅, SrTa₂O₆, LaLuO₃ and a bismuth borate.", "electronic_dielectric_constant": 3.43, "static_dielectric_constant": 9.34, "mean_born_charges_e": {"Ge": 3.68, "O": -1.97, "Ti": 4.48}}, "run_times": ["r²SCAN+rVV10 relaxation, perturbation theory with a field and Allen–Feldman sums in our DFT code (102 atoms): 661 s on 16 vCPUs (AMD EPYC)."]}